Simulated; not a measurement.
{"formula": "Ti2VPd", "space_group": "P4/mmm", "property": "magnetic ordering temperature, exchange couplings and magnons", "method": {"name": "r²SCAN linear response, with a classical Monte Carlo", "program": "The DFT code and UppASD 6.0.2"}, "notes": ["The spins are turned slightly, with all the electrons free to relax, and the energy is mapped on E = −Σ J e·e over pairs of unit vectors, so a positive J favours parallel spins.", "The model leaves out anisotropy, which can hold a collinear order against a small gain.", "The Curie–Weiss temperature is much rougher than an ordering temperature, and can have the wrong sign where couplings compete.", "A coupling's neighbours are the number of such pairs that an atom of its first site has, on average.", "The remaining notes are on the crystal's structure and ground state.", "A non-collinear magnetic order, of which none was calculated, may be lower.", "r²SCAN can give a metal moments that are too large, or that the real one lacks, and can choose the wrong order."], "caution": "Some of these results are doubtful; see the notes after them.", "structure": {"cell": {"a": 3.129, "c": 6.278}, "sites": [["Ti", "2g", 0, 0, 0.2406], ["V", "1c", 0.5, 0.5, 0], ["Pd", "1d", 0.5, 0.5, 0.5]], "relaxed_in": "r²SCAN", "starting_structure": "a calculated one from the Open Quantum Materials Database"}, "values": {"neel_temperature_K": null, "mean_field_temperature_K": null, "curie_weiss_temperature_K": 102, "model_keeps_the_order": false, "magnon_bandwidth_meV": null, "mean_spins_with_what_they_induce_μB": {"V": 1.03}, "chief_couplings": [{"pair": "V–V", "distance_Å": 3.13, "neighbours": 2, "spins": "parallel", "J_meV": 23.4}, {"pair": "V–V", "distance_Å": 3.13, "neighbours": 2, "spins": "opposed", "J_meV": -7.4}, {"pair": "V–V", "distance_Å": 4.43, "neighbours": 2, "spins": "opposed", "J_meV": 9.9}, {"pair": "V–V", "distance_Å": 4.43, "neighbours": 2, "spins": "parallel", "J_meV": 1.0}, {"pair": "V–V", "distance_Å": 6.26, "neighbours": 4, "spins": "opposed", "J_meV": -5.6}, {"pair": "V–V", "distance_Å": 6.28, "neighbours": 2, "spins": "parallel", "J_meV": -2.9}, {"pair": "V–V", "distance_Å": 7.0, "neighbours": 2, "spins": "opposed", "J_meV": 2.3}, {"pair": "V–V", "distance_Å": 7.0, "neighbours": 4, "spins": "parallel", "J_meV": 1.3}, {"pair": "V–V", "distance_Å": 7.0, "neighbours": 2, "spins": "opposed", "J_meV": 0.1}, {"pair": "V–V", "distance_Å": 8.86, "neighbours": 2, "spins": "parallel", "J_meV": 0.8}, {"pair": "V–V", "distance_Å": 8.86, "neighbours": 8, "spins": "opposed", "J_meV": 0.5}, {"pair": "V–V", "distance_Å": 8.86, "neighbours": 2, "spins": "parallel", "J_meV": -0.1}, {"pair": "V–V", "distance_Å": 11.29, "neighbours": 16, "spins": "half opposed", "J_meV": {"from": -1.2, "to": 0.4}}]}, "ground_state": {"method": "r²SCAN", "program": "dft", "energy_above_hull_meV_per_atom": 0, "magnetic_order": "antiferromagnetic"}, "notes_on_the_results": {"notes": ["With all its spins parallel, the crystal lies 17 meV per spin above this order in r²SCAN, which is far more than in the model. So its spins don't follow the model, and none of these values can be relied on.", "In this calculation it is a metal. The moment on Ti (0.12 μB) counts as induced, and not as a spin. Induced moments are by Hirshfeld's partitioning.", "All of one atom's couplings add up to: V +56.2 meV. In such a sum each counts as positive where it favours this order. The model fades them out between 12 and 24 Å, and each sum is of the faded ones, though the chief couplings are given whole. Pairs that the crystal's symmetry relates have different couplings in this order, which no Heisenberg model on a rigid lattice would give. One cause may be that the order strains the cell, so that the pairs' lengths differ from those listed by up to 0.09 Å. The couplings are therefore averaged, and then add up to: V +14.2 meV. In the model, parallel spins lie 6.1 meV per spin below this order, with the structure held.", "Cooled in UppASD, the model ends in another collinear order, 19 meV per spin below this order. That gain is 72.7% of the cooled state's energy. In that state the V–V pairs at 3.13 Å that are opposed in this order have a mean cosine of +1.00, and the V–V pairs at 6.26 Å that are opposed in this order have a mean cosine of +1.00. That is for the averaged couplings. With those that were calculated, a small turn lowers this order's energy markedly, so a canted state or another order may lie lower.", "In a classical Monte Carlo (UppASD) the cooled state orders at 143 K, against 202 K in mean field. Since that state isn't the collinear order that was calculated, neither of its temperatures is given as a value. Couplings from small turns may not hold so far from the calculated order, so they suggest only that turning some spins would lower it. Moments this small change their size as they turn, which the model leaves out, so the temperatures may be wrong by a factor of two or more.", "The response is on a k-mesh of 432 points, with a smearing of 0.1 eV.", "A metal's distant couplings converge slowly. In our test on 142 metals of up to 16 atoms, by the force theorem, a k-mesh 1.5 times as fine, with the couplings faded out by 36 Å, changed the mean-field temperature by a median 1%. It changed those stiffnesses and magnon speeds that we would give as values by a median 3%, and one in ten by over 14%, and it reversed the order's stability against small turns in 9 of the metals.", "The remaining notes are on the crystal's structure and ground state.", "In its magnetic order, a distortion strains the crystal by up to 0.2% and shifts atoms by up to 0.04 Å, which is averaged out in the structure that is given."]}, "run_times": {"this_property": ["r²SCAN single point (16 atoms, 72 k-points, spin-polarised, light settings): 31 s on 4 vCPUs (AMD EPYC).", "r²SCAN single point with exchange couplings (16 atoms, 432 k-points, spin-polarised): 14 min on 16 vCPUs (Intel Xeon).", "UppASD, classical Heisenberg Monte Carlo temperature scan with the model's ground state (4 spins and 1,900 couplings per cell, supercells of some thousands of spins): 9.2 min on 2 vCPUs (AMD EPYC).", "Together these used 4.1 vCPU-hours."]}}